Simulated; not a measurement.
{"formula": "Sc4SbS2", "space_group": "Cmcm", "property": "orbital make-up of the electronic states", "method": {"name": "r²SCAN, with Löwdin's projections of the states", "program": "our DFT code", "known_error": "In our tests on 61 crystals, our DFT code and VASP agreed within 0.05 eV on a centre and 1 point on a share nine times in ten, but another choice of orbitals often changes a share by 10 to 60% of itself, and typically moves a centre by 0.1 eV, or by 0.3 for an early metal's d and 0.7 for a metal's p."}, "notes": ["Our DFT code projects the states on free atoms' orbitals, made orthogonal by Löwdin's method, and our own script averages over energy, so counts and shares are approximate.", "A shell's centre is the mean energy of the middle 80% of its filled states, over all its element's atoms, and its marks are the means around their 10% and 90% points. Its count includes its share of the bonds, so a formally empty shell has one too.", "Energies are from the Fermi level, and states are counted down to −17 eV. A shell may have gaps between its marks, so its centre is a mean and needn't be a level. Weight in a distant band can pull a mark far out, and the centre too.", "Densities of states are of both spins, and are converged to about 5%, except beside narrow peaks and in dips. Those at the Fermi level are averaged over about 0.1 eV, so beside a steep edge they take in its tail.", "The rest of the states lies in shells that aren't named, such as most elements' outer s, or in no orbital, as between the atoms. Most metals' empty p shells aren't projected on, so their neighbours' counts and shares take in part of that weight.", "The d shell of Sc is wide enough to take in part of the neighbours' states, so its weight in the filled states and at the Fermi level can be too high.", "These states are calculated without spin–orbit coupling, which would split Sb 5p."], "values": {"filled_shells": {"Sc 3d": {"electrons_per_atom": 2.0, "centre_eV": -2.42, "lower_mark_eV": -7.7, "upper_mark_eV": -0.3}, "Sb 5s": {"electrons_per_atom": 1.6, "centre_eV": -10.1, "lower_mark_eV": -10.6, "upper_mark_eV": -8.7}, "Sb 5p": {"electrons_per_atom": 4.0, "centre_eV": -3.24, "lower_mark_eV": -4.9, "upper_mark_eV": -2.1}, "S 3p": {"electrons_per_atom": 4.7, "centre_eV": -5.59, "lower_mark_eV": -6.6, "upper_mark_eV": -4.5}}, "states_at_the_fermi_level_per_eV_per_atom": 0.37, "mean_states_per_eV_per_atom_in_ranges_from_the_fermi_level": {"−1.5 to 0 eV": 0.5, "−0.3 to 0 eV": 0.5, "0 to 0.3 eV": 0.54, "0 to 1.5 eV": 0.75}, "shares_at_the_fermi_level_percent": {"Sc 3d": 87, "S 3p": 2, "Sb 5p": 1, "the rest": 9}, "states_at_the_fermi_level_per_eV_per_atom_of_its_element": {"Sc 3d": 0.57, "Sb 5s": 0.002, "Sb 5p": 0.037, "S 3p": 0.027}}, "structure": {"cell": {"a": 3.814, "b": 12.123, "c": 12.359}, "sites": [["Sc", "4a", 0, 0, 0], ["Sc", "4c", 0, 0.4298, 0.25], ["Sc", "8f", 0, 0.2629, 0.6164], ["Sb", "4c", 0, 0.1079, 0.25], ["S", "8f", 0, 0.367, 0.0582]], "relaxed_in": "r²SCAN", "starting_structure": "a calculated one from the Open Quantum Materials Database"}, "ground_state": {"method": "r²SCAN", "program": "our DFT code", "energy_above_hull_meV_per_atom": 16, "magnetic_order": "none"}, "notes_on_the_results": {"notes": ["Within 1.5 eV of the Fermi level the density of states, per eV and atom and averaged over about 0.1 eV, is highest (1.07) at the upper end of that range. Within 1.5 eV of the Fermi level it is lowest (0.092) at the lower end of that range."]}, "run_times": {"this_property": ["Our DFT code, r²SCAN single point with density of states (14 atoms, 300 k-points, 1,944-point k-mesh for the density of states): 49 s on 16 vCPUs (AMD EPYC)."]}}